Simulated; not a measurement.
{"material": "K(110) on NaF(001) (rock salt structure)", "family": "metal films on oxides and halides", "design": {"metal": "K(110)", "substrate": "NaF(001)"}, "interface": "K(110) on NaF(001) (rock salt structure)", "metal_structure": "bcc", "model": "A clean film on a clean face, at 0 K. It is strained to a common cell with at least six of its atoms to a layer, and never to a smaller one or a multiple of that, even where the two lattices match, so it usually meets the face at many different sites. The work of adhesion is the work to part them, or twice the metal's surface energy if that is less. The contact angle follows from it by the Young–Dupré equation.", "method": "r²SCAN+rVV10 with PAW at 450 eV, in the DFT code. The learned potential PET-MAD searched for the face's reconstruction and the film's placing, and DFT relaxed the lowest that it found, with the ceramic's lower half held and the film's outer layers rigid. There is no dipole correction. Each material's crystal and surface energy, and an insulator's band edges, were calculated once beforehand, and aren't among this design's timed runs.", "check_against_measurements": {"summary": "The work of adhesion was compared with published wetting, mostly read at second hand (Harding 1970, Ogino 1973, Li 1992, Gladkikh 2015, and others). Nearly all is of liquid drops, whose works were divided by 0.78, the median ratio of the liquids' measured tensions to the calculated surface energies. On 46 pairs, changes were 0.73 J/m² off, against 0.84 for predicting none, but changes of substrate alone were no better than predicting none, and Fe, Co and Ni on silica came out about 1 J/m² too low. So the least change is supported only for a change of metal. A single contact angle, fitted to all pairs, does better, at 0.60. Pairs that reacted in the laboratory were left out, though some are allowed here, such as Ti on MgO. The angle was not scored, and the height and the barrier are unchecked. Three pairs that were found later, on Y₂O₃ and BaTiO₃, were missed by 0.4 to 0.6 J/m², and leave those figures nearly as they are. Only 16 of the listed crystals were compared, so the rest are unchecked, as are films of Sb, Bi and compounds.", "properties": {"work of adhesion": {"bar": "missed, with an error in a change of 0.73 J/m² where at most 0.45 was allowed, and 73% of signs right where 80% were needed", "least_change_taken_as_resolved": "0.8 J/m²"}}, "failed": {"a work of adhesion's change between two substrates": "an error in a change of 0.68 J/m², against a bar of 0.45 and 0.60 for predicting no change"}}, "caution": "Some of these results are doubtful; see the notes after them.", "work_of_adhesion_J_per_m2": 0.12, "work_to_part_J_per_m2": 0.12, "work_to_part_before_sides_relax_J_per_m2": 0.16, "work_to_part_by_PET_MAD_J_per_m2": 0.24, "given_back_as_sides_relax_J_per_m2": {"film": 0.02, "ceramic": 0.02}, "contact_angle_degrees": 97, "metal_surface_energy_J_per_m2": 0.13, "ceramic_surface_energy_mean_of_both_faces_J_per_m2": 0.44, "first_layer_above_highest_ceramic_atom_angstrom": 2.89, "first_layer_to_nearest_ceramic_atom": {"K–F": {"least_angstrom": 2.85, "mean_angstrom": 3.01, "film_atoms": 7, "film_atoms_near_the_least": 6, "near_means_within_angstrom": 0.35}, "K–Na": {"least_angstrom": 3.46, "mean_angstrom": 3.57, "film_atoms": 7, "film_atoms_near_the_least": 7, "near_means_within_angstrom": 0.35}}, "in_the_top_angstrom_of_a_cell_of_the_bare_face": "1 F and 1 Na", "area_angstrom2": 135.8, "film_principal_strains": [0.0027, -0.0266], "angle_as_laid_between_film_shortest_in_plane_bond_and_face_shortest_repeat_degrees": 24.0, "k_mesh": [6, 1, 1], "electron_barrier_with_HSE06_edges_eV": 1.64, "ceramic_HSE06_gap_on_its_mesh_eV": 8.73, "barrier_range_over_the_middle_atoms_eV": 0.32, "barrier_definition": "The bulk's HSE06 conduction edge, lined up on the electrostatic potential at the slab's middle atoms, less the slab's r²SCAN+rVV10 Fermi level. The range is the span of those atoms' line-ups. That span is between single sites of a thin, relaxed slab, and isn't the mean's error. In 173 test designs the innermost atoms alone moved the mean by at most about 0.25 eV.", "bulk_HSE06_and_r2SCAN_edges_seconds_on_16_CPUs": 4, "structure_relaxed_by_PET_MAD": {"cell_angstrom": [[3.232, 3.232, 0.0], [-22.624, 19.392, 0.0], [0.0, 0.0, 32.268]], "elements": ["F", "F", "F", "F", "F", "F", "F", "F", "F", "F", "F", "F", "F", "Na", "Na", "Na", "Na", "Na", "Na", "Na", "Na", "Na", "Na", "Na", "Na", "Na", "F", "F", "F", "F", "F", "F", "F", "F", "F", "F", "F", "F", "F", "Na", "Na", "Na", "Na", "Na", "Na", "Na", "Na", "Na", "Na", "Na", "Na", "Na", "F", "F", "F", "F", "F", "F", "F", "F", "F", "F", "F", "F", "F", "Na", "Na", "Na", "Na", "Na", "Na", "Na", "Na", "Na", "Na", "Na", "Na", "Na", "F", "F", "F", "F", "F", "F", "F", "F", "F", "F", "F", "F", "F", "Na", "Na", "Na", "Na", "Na", "Na", "Na", "Na", "Na", "Na", "Na", "Na", "Na", "K", "K", "K", "K", "K", "K", "K", "K", "K", "K", "K", "K", "K", "K", "K", "K", "K", "K", "K", "K", "K", "K", "K", "K", "K", "K", "K", "K"], "positions_angstrom": [[-17.774, 21.004, 5.5], [-14.542, 17.772, 5.5], [-17.774, 17.772, 5.5], [-11.31, 14.54, 5.5], [-14.542, 14.54, 5.5], [-8.078, 11.308, 5.5], [-11.31, 11.308, 5.5], [-4.846, 8.077, 5.5], [-8.078, 8.077, 5.5], [-1.614, 4.845, 5.5], [-4.846, 4.845, 5.5], [-21.006, 21.004, 5.5], [-1.614, 1.613, 5.5], [-19.391, 19.388, 5.533], [-16.159, 16.156, 5.533], [-16.159, 19.388, 5.533], [-12.927, 12.924, 5.533], [-12.927, 16.156, 5.533], [-9.695, 9.692, 5.533], [-9.695, 12.924, 5.533], [-6.463, 6.46, 5.533], [-6.463, 9.692, 5.533], [-3.231, 3.228, 5.533], [-3.231, 6.46, 5.533], [-19.391, 22.62, 5.533], [0.001, 3.228, 5.533], [-19.392, 19.392, 7.819], [-16.16, 16.16, 7.819], [-16.16, 19.392, 7.819], [-12.928, 12.928, 7.819], [-12.928, 16.16, 7.819], [-9.696, 9.696, 7.819], [-9.696, 12.928, 7.819], [-6.464, 6.464, 7.819], [-6.464, 9.696, 7.819], [-3.232, 3.232, 7.819], [-3.232, 6.464, 7.819], [0.0, 0.0, 7.819], [0.0, 3.232, 7.819], [-17.776, 21.008, 7.819], [-14.544, 17.776, 7.819], [-17.776, 17.776, 7.819], [-11.312, 14.544, 7.819], [-14.544, 14.544, 7.819], [-8.08, 11.312, 7.819], [-11.312, 11.312, 7.819], [-4.848, 8.08, 7.819], [-8.08, 8.08, 7.819], [-1.616, 4.848, 7.819], [-4.848, 4.848, 7.819], [1.616, 1.616, 7.819], [-1.616, 1.616, 7.819], [-17.781, 21.009, 10.196], [-14.529, 17.797, 10.17], [-17.783, 17.788, 10.189], [-11.328, 14.534, 10.175], [-14.545, 14.561, 10.174], [-8.069, 11.303, 10.223], [-11.328, 11.316, 10.176], [-4.837, 8.081, 10.167], [-8.094, 8.098, 10.211], [-1.615, 4.84, 10.181], [-4.836, 4.866, 10.189], [1.614, 1.615, 10.189], [-1.635, 1.602, 10.171], [-19.397, 19.393, 10.07], [-16.153, 16.192, 10.073], [-16.163, 19.399, 10.094], [-12.954, 12.927, 10.064], [-12.926, 16.174, 10.089], [-9.708, 9.71, 10.093], [-9.703, 12.922, 10.094], [-6.465, 6.477, 10.093], [-6.458, 9.696, 10.093], [-3.239, 3.231, 10.09], [-3.209, 6.473, 10.066], [-0.001, -0.002, 10.092], [-0.014, 3.211, 10.067], [-19.41, 19.391, 12.775], [-16.116, 16.24, 12.698], [-16.158, 19.399, 12.492], [-13.027, 12.926, 12.72], [-12.914, 16.192, 12.5], [-9.739, 9.736, 12.734], [-9.732, 12.931, 12.482], [-6.452, 6.485, 12.503], [-6.424, 9.672, 12.705], [-3.246, 3.217, 12.52], [-3.152, 6.493, 12.726], [-0.01, 0.002, 12.484], [-0.057, 3.173, 12.721], [-17.789, 21.004, 12.426], [-14.494, 17.855, 12.379], [-17.781, 17.798, 12.423], [-11.375, 14.507, 12.385], [-14.562, 14.606, 12.387], [-8.098, 11.33, 12.457], [-11.375, 11.341, 12.391], [-4.791, 8.059, 12.372], [-8.081, 8.098, 12.439], [-1.616, 4.822, 12.402], [-4.794, 4.903, 12.409], [1.61, 1.612, 12.419], [-1.675, 1.555, 12.376], [-12.424, 20.06, 15.465], [-10.625, 16.037, 15.342], [-6.952, 13.473, 15.504], [-2.671, 12.428, 15.36], [-2.268, 6.662, 15.472], [2.714, 5.871, 15.387], [-16.296, 22.558, 15.484], [-16.225, 19.815, 19.13], [-12.211, 17.833, 19.276], [-7.712, 16.427, 19.1], [-7.048, 11.091, 19.333], [-2.722, 9.546, 19.052], [1.154, 7.384, 19.298], [2.502, 2.75, 19.075], [-12.462, 20.675, 23.019], [-11.539, 15.596, 23.019], [-7.383, 13.749, 23.019], [-3.228, 11.902, 23.019], [-2.305, 6.824, 23.019], [1.851, 4.977, 23.019], [-16.618, 22.522, 23.019], [-16.156, 19.982, 26.768], [-12.0, 18.135, 26.768], [-7.845, 16.289, 26.768], [-6.922, 11.21, 26.768], [-2.766, 9.363, 26.768], [1.389, 7.516, 26.768], [2.312, 2.437, 26.768]]}, "structure_relaxed_by_DFT": {"cell_angstrom": [[3.232, 3.232, 0.0], [-22.624, 19.392, 0.0], [0.0, 0.0, 32.268]], "elements": ["F", "F", "F", "F", "F", "F", "F", "F", "F", "F", "F", "F", "F", "Na", "Na", "Na", "Na", "Na", "Na", "Na", "Na", "Na", "Na", "Na", "Na", "Na", "F", "F", "F", "F", "F", "F", "F", "F", "F", "F", "F", "F", "F", "Na", "Na", "Na", "Na", "Na", "Na", "Na", "Na", "Na", "Na", "Na", "Na", "Na", "F", "F", "F", "F", "F", "F", "F", "F", "F", "F", "F", "F", "F", "Na", "Na", "Na", "Na", "Na", "Na", "Na", "Na", "Na", "Na", "Na", "Na", "Na", "F", "F", "F", "F", "F", "F", "F", "F", "F", "F", "F", "F", "F", "Na", "Na", "Na", "Na", "Na", "Na", "Na", "Na", "Na", "Na", "Na", "Na", "Na", "K", "K", "K", "K", "K", "K", "K", "K", "K", "K", "K", "K", "K", "K", "K", "K", "K", "K", "K", "K", "K", "K", "K", "K", "K", "K", "K", "K"], "positions_angstrom": [[-17.774, 21.004, 5.5], [-14.542, 17.772, 5.5], [-17.774, 17.772, 5.5], [-11.31, 14.54, 5.5], [-14.542, 14.54, 5.5], [-8.078, 11.308, 5.5], [-11.31, 11.308, 5.5], [-4.846, 8.077, 5.5], [-8.078, 8.077, 5.5], [-1.614, 4.845, 5.5], [-4.846, 4.845, 5.5], [-21.006, 21.004, 5.5], [-1.614, 1.613, 5.5], [-19.391, 19.388, 5.533], [-16.159, 16.156, 5.533], [-16.159, 19.388, 5.533], [-12.927, 12.924, 5.533], [-12.927, 16.156, 5.533], [-9.695, 9.692, 5.533], [-9.695, 12.924, 5.533], [-6.463, 6.46, 5.533], [-6.463, 9.692, 5.533], [-3.231, 3.228, 5.533], [-3.231, 6.46, 5.533], [-19.391, 22.62, 5.533], [0.001, 3.228, 5.533], [-19.392, 19.392, 7.819], [-16.16, 16.16, 7.819], [-16.16, 19.392, 7.819], [-12.928, 12.928, 7.819], [-12.928, 16.16, 7.819], [-9.696, 9.696, 7.819], [-9.696, 12.928, 7.819], [-6.464, 6.464, 7.819], [-6.464, 9.696, 7.819], [-3.232, 3.232, 7.819], [-3.232, 6.464, 7.819], [0.0, 0.0, 7.819], [0.0, 3.232, 7.819], [-17.776, 21.008, 7.819], [-14.544, 17.776, 7.819], [-17.776, 17.776, 7.819], [-11.312, 14.544, 7.819], [-14.544, 14.544, 7.819], [-8.08, 11.312, 7.819], [-11.312, 11.312, 7.819], [-4.848, 8.08, 7.819], [-8.08, 8.08, 7.819], [-1.616, 4.848, 7.819], [-4.848, 4.848, 7.819], [1.616, 1.616, 7.819], [-1.616, 1.616, 7.819], [-17.783, 21.005, 10.118], [-14.532, 17.795, 10.104], [-17.784, 17.786, 10.112], [-11.332, 14.53, 10.109], [-14.548, 14.554, 10.105], [-8.072, 11.3, 10.139], [-11.334, 11.316, 10.103], [-4.843, 8.085, 10.096], [-8.092, 8.092, 10.136], [-1.611, 4.832, 10.104], [-4.836, 4.863, 10.103], [1.612, 1.608, 10.113], [-1.632, 1.595, 10.11], [-19.398, 19.388, 10.12], [-16.153, 16.185, 10.118], [-16.161, 19.395, 10.084], [-12.957, 12.922, 10.112], [-12.931, 16.168, 10.084], [-9.708, 9.704, 10.142], [-9.704, 12.917, 10.083], [-6.462, 6.471, 10.083], [-6.461, 9.692, 10.129], [-3.238, 3.228, 10.085], [-3.21, 6.469, 10.121], [-0.006, -0.007, 10.082], [-0.016, 3.21, 10.114], [-19.408, 19.384, 12.555], [-16.129, 16.222, 12.466], [-16.164, 19.398, 12.326], [-13.014, 12.913, 12.519], [-12.924, 16.174, 12.324], [-9.725, 9.722, 12.458], [-9.731, 12.925, 12.324], [-6.454, 6.477, 12.328], [-6.435, 9.664, 12.531], [-3.239, 3.216, 12.318], [-3.173, 6.485, 12.427], [-0.01, -0.009, 12.32], [-0.044, 3.175, 12.525], [-17.789, 20.998, 12.374], [-14.507, 17.829, 12.348], [-17.778, 17.781, 12.371], [-11.368, 14.504, 12.351], [-14.567, 14.584, 12.348], [-8.098, 11.326, 12.408], [-11.362, 11.324, 12.345], [-4.802, 8.056, 12.326], [-8.081, 8.078, 12.395], [-1.621, 4.83, 12.355], [-4.807, 4.884, 12.353], [1.606, 1.606, 12.365], [-1.665, 1.566, 12.351], [-12.525, 20.003, 15.514], [-10.436, 16.059, 15.354], [-6.925, 13.522, 15.564], [-2.788, 12.406, 15.362], [-2.414, 6.683, 15.569], [2.908, 6.03, 15.378], [-16.259, 22.573, 15.401], [-16.212, 19.837, 19.09], [-12.199, 17.819, 19.262], [-7.72, 16.406, 19.118], [-7.008, 11.127, 19.316], [-2.76, 9.524, 19.077], [1.173, 7.357, 19.27], [2.528, 2.724, 19.057], [-12.462, 20.67, 23.011], [-11.539, 15.591, 23.011], [-7.383, 13.744, 23.011], [-3.228, 11.898, 23.011], [-2.305, 6.819, 23.011], [1.851, 4.972, 23.011], [-16.618, 22.517, 23.011], [-16.156, 19.978, 26.76], [-12.0, 18.131, 26.76], [-7.845, 16.284, 26.76], [-6.922, 11.205, 26.76], [-2.766, 9.358, 26.76], [1.389, 7.511, 26.76], [2.312, 2.433, 26.76]]}, "notes_on_the_results": {"warnings": ["The first layer's atoms have moved sideways against one another by 0.7 Å in rms, so that layer has turned or rearranged under the rest of the film, and the results are for that structure. In PET-MAD this placing takes 0.24 J/m² to part, against a median of 0.23 for all 16."]}, "run_times": ["search of a film's placings with PET-MAD (132 atoms): 110 s on 16 vCPUs (AMD EPYC).", "r²SCAN+rVV10 relaxation of a slab, 5 runs (28 to 132 atoms): 52 to 329 s each on 16 vCPUs (AMD EPYC, Intel Xeon).", "r²SCAN+rVV10 levels of a slab (132 atoms): 77 s on 16 vCPUs (AMD EPYC)."]}